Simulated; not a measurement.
{"molecule": "Al(SiMe3)Cl", "what": "The cross section and rate for the ionisation of chloro(trimethylsilyl)aluminium by electrons, with its polarisability, in the gas", "formula": "C3H9AlClSi", "ligands": {"SiMe3": "trimethylsilyl"}, "about": "Each species is calculated as one molecule in vacuum, in its lowest form found. Molecules are chosen to fill series, and some have never been made.", "series": ["The ions of M(SiMe3)Cl, in the gas", "The ions of AlClX, in the gas", "The ions of Al(SiMe3)X, in the gas"], "method": {"structure": "The lowest form found of the neutral, a doublet, from starts that the learned potential OrbMol-v2 proposed. It was relaxed in ωB97X-D3(BJ), in PySCF.", "cross_section": "The binary-encounter-Bethe (BEB) model of Kim and Rudd (Phys. Rev. A 50, 3954), a formula with no fitted constant, on the binding and kinetic energies of Hartree–Fock orbitals from PySCF 2.15.1. Those are in def2-TZVP. The level with the largest share (95%) of the orbital that ωB97X-D3(BJ)'s ion lacks is moved to ωB97M-V's vertical ionisation energy, as is any that lies above that, and the others keep Hartree–Fock's energies, which are often too deep. The rates depend strongly on those levels, so they're rougher than the peak. It's the total over all the ions that a collision gives, but leaves out excitation followed by autoionisation. Orbitals of like energies are listed together. Atoms beyond Ne have that basis uncontracted, and SBKJC core potentials, after Huo and Kim (Chem. Phys. Lett. 319, 576). Ionisation from those cores is left out.", "on_G₀W₀'s_levels": "The same sum, on ωB97X-D3(BJ)'s orbitals in that basis, with their binding energies from PySCF's G₀W₀ (density-fitted, by analytic continuation), and with no level moved. Each estimates a band of the photoelectron spectrum, without spin–orbit coupling, though beyond about 20 eV a real band often breaks up into satellites. Levels that DFT puts deeper than 40 eV only keep DFT's energies, and are marked so. A level's make-up is Löwdin's, in the free atoms' orbitals. Each spin has levels of its own, which only roughly stand for the ion's multiplets.", "dipole_and_polarisability": "ωB97M-V without its VV10 term, in PySCF, with all electrons in x2c-TZVPPall and diffuse functions. The polarisability is the electronic part alone, from the dipole in small static fields."}, "checks_against_measurements": ["On 13 measured peak cross sections of main-group molecules (etchants, CO2 and halides of Si, Ga, Ge and Sn), BEB on Hartree–Fock's levels is off by a mean of 1.54 Å² (20.6%), and it misses the limits that were set beforehand (20% in values, 50% in their differences, and 85% of those with the right sign). Its mean signed error is -9.8%, and its largest is 3.71 Å². Its differences between related molecules are 38% off, and 10 of the 11 that are clearly not zero have the right sign. On those 13, BEB on G₀W₀'s levels is off by 22.7%, and misses the limits too. On 7 more (alcohols, oxides of nitrogen and C2H2), which are too few to judge, the two are off by 12.5% and 20.6%, or 16.1% and 19.5% with a rough value for SiMe4.", "The rates, and the cross sections away from the peak, aren't checked.", "On 240 measured photoelectron bands up to 20 eV, of 50 small closed-shell molecules with no metal (matched in order), G₀W₀ is off by a mean of 0.24 eV (1.6%) and at most 1.0 eV, which passes the limit of 3% that was set beforehand. On 58 measured first bands of closed shells, many with heavy atoms, G₀W₀ is off by a mean of 0.15 eV (1.3%) and at most 0.5 eV, which passes the limit of 3% that was set beforehand. Radicals' aren't checked.", "On 16 measured polarisabilities (of hydrides, halides, three metallocenes and OsO4), ωB97M-V is off by a mean of 0.31 Å³ (3.6%), which passes the limit of 6% that was set beforehand, as do its trends. It had no case like this one, so this counts as unchecked."], "vertical_ionisation_energy_eV": {"ωB97M-V": 6.82, "PBE0-D3(BJ)": 7.0, "r²SCAN-D4": 7.0, "B2GP-PLYP-D3(BJ)": 6.93, "CCSD(T)": 6.97}, "Hartree–Fock_orbitals_[binding_eV,kinetic_eV,electrons]": [[7.7, 13.7, 1, "moved to the ionisation energy"], [9.8, 15.9, 1], [10.9, 16.8, 1], [11.9, 28.0, 4], [12.3, 21.9, 3], [12.5, 21.9, 1], [14.3, 20.5, 1], [14.6, 26.3, 3], [14.7, 19.7, 1], [14.9, 25.5, 3], [15.4, 23.9, 4], [15.8, 21.8, 2], [17.1, 18.0, 1], [17.6, 17.0, 1], [25.2, 33.0, 4], [26.4, 28.3, 2], [28.8, 14.2, 2], [305.0, 435.9, 6]], "BEB_cross_section_Å²": {"8 eV": 0.323, "10 eV": 0.857, "12 eV": 1.56, "15 eV": 3.63, "20 eV": 8.21, "30 eV": 14.1, "50 eV": 18.2, "70 eV": 18.7, "100 eV": 17.6, "200 eV": 13.4, "500 eV": 7.56, "1000 eV": 4.52}, "its_peak": {"eV": 64, "Å²": 18.7}, "BEB_rate_coefficient_for_Maxwellian_electrons_m³_per_s": {"kT = 2 eV": {"value": 1.1e-15, "with_the_methods'_highest_and_lowest_ionisation_energies": [1e-15, 1.1e-15]}, "kT = 3 eV": {"value": 6.2e-15, "with_the_methods'_highest_and_lowest_ionisation_energies": [5.9e-15, 6.2e-15]}, "kT = 5 eV": {"value": 3.2e-14, "with_the_methods'_highest_and_lowest_ionisation_energies": [3.1e-14, 3.2e-14]}, "kT = 10 eV": {"value": 1.5e-13, "with_the_methods'_highest_and_lowest_ionisation_energies": [1.4e-13, 1.5e-13]}}, "on_G₀W₀'s_levels": {"G₀W₀_levels_[binding_eV,kinetic_eV,electrons,make-up]": [[7.3, 14.1, 1, "45% Al 3p"], [9.6, 17.0, 1, "26% Si 3p, 26% Al 3s"], [10.3, 17.7, 1, "25% Al 3s, 25% Cl 3p"], [11.1, 28.4, 4, "65% C 2p"], [11.6, 22.1, 4, "86% Cl 3p"], [13.5, 20.5, 1, "65% Cl 3p"], [13.8, 20.8, 1, "47% Cl 3p, 20% C 2p"], [13.9, 26.7, 4, "58% C 2p, 38% H 1s"], [14.0, 25.4, 2, "53% C 2p, 34% H 1s"], [14.6, 23.7, 5, "58% C 2p, 33% H 1s"], [14.8, 21.5, 1, "52% C 2p, 26% H 1s"], [15.9, 17.5, 2, "44% C 2p, 26% Si 3s"], [22.2, 33.9, 4, "52% C 2s, 37% H 1s"], [23.1, 28.3, 2, "48% C 2s, 32% H 1s"], [24.3, 14.2, 2, "86% Cl 3s"], [279.1, 435.5, 6, "99% C 1s", "DFT's"]], "BEB_cross_section_Å²": {"8 eV": 0.152, "10 eV": 0.639, "12 eV": 1.62, "15 eV": 4.23, "20 eV": 9.41, "30 eV": 15.9, "50 eV": 20.2, "70 eV": 20.5, "100 eV": 19.3, "200 eV": 14.5, "500 eV": 8.16, "1000 eV": 4.86}, "its_peak": {"eV": 62, "Å²": 20.6}, "BEB_rate_coefficient_for_Maxwellian_electrons_m³_per_s": {"kT = 2 eV": 1e-15, "kT = 3 eV": 6.4e-15, "kT = 5 eV": 3.5e-14, "kT = 10 eV": 1.6e-13}, "agreement": "Its first level, at 7.31 eV, is 7% above ωB97M-V's vertical ionisation energy. Its peak is 10% above that on Hartree–Fock's levels, and its rate at kT = 3 eV is 3% above theirs."}, "in_ωB97M-V": {"dipole_moment_D": 2.61, "mean_polarisability_Å³": 18.4}, "atoms_in_ωB97X-D3(BJ)_Å": "Al 0.000 0.000 0.000; C -1.702 2.650 -1.807; Si -0.074 1.718 -1.786; C 1.348 2.906 -1.478; C 0.187 0.831 -3.421; H -1.878 3.171 -0.853; H -1.705 3.405 -2.611; H -2.551 1.970 -1.980; H 2.308 2.368 -1.440; H 1.406 3.652 -2.288; H 1.225 3.450 -0.528; H 0.236 1.560 -4.248; H -0.634 0.130 -3.639; H 1.129 0.260 -3.412; Cl 1.898 -0.976 -0.055", "run_times": ["ωB97X-D3(BJ) relaxations of a neutral species, with its vibrations, and its single points in four functionals and with spin–orbit coupling, and its ions at that structure, its Hartree–Fock orbitals and its dipole in small fields, in PySCF (15 atoms): 509 s on 8 vCPUs (AMD EPYC).", "ωB97X-D3(BJ) single points of a neutral and its cation, with the neutral's Hartree–Fock orbitals and G0W0 levels, in PySCF (15 atoms): 190 s on 4 vCPUs (Intel Xeon)."]}